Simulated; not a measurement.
{"formula": "SrCa4O5", "space_group": "C2/m", "property": "band gap under pressure", "method": {"name": "r²SCAN, from cells of slightly less and more volume with the shape and atoms relaxed, at 0 K", "program": "dft", "known_error": "In our tests of r²SCAN on nine mostly stiff crystals without moments, the gap's dE/d ln V was on average 1.0 eV from the measured one and its dE/dP 7 meV per GPa, though a soft crystal's error per GPa can be many times that."}, "notes": ["The remaining notes are on the crystal's structure and ground state.", "The gap in r²SCAN is typically 20 to 30% too narrow, by our tests."], "caution": "Some of these results are doubtful; see the notes after them.", "structure": {"cell": {"a": 11.429, "b": 3.44, "c": 8.452, "beta": 119.49}, "sites": [["Sr", "2a", 0, 0, 0], ["Ca", "4i", 0.1979, 0, 0.7962], ["Ca", "4i", 0.399, 0, 0.5952], ["O", "2c", 0, 0, 0.5], ["O", "4i", 0.2039, 0, 0.3082], ["O", "4i", 0.3951, 0, 0.1074]], "relaxed_in": "r²SCAN", "starting_structure": "a calculated one from the Alexandria database"}, "values": {"gap_slope_with_pressure_meV_per_GPa": -3.9, "gap_slope_with_log_volume_eV": 0.43, "least_direct_gap_slope_with_log_volume_eV": 0.8, "hydrostatic_bulk_modulus_GPa": 110}, "ground_state": {"method": "r²SCAN", "program": "dft", "energy_above_hull_meV_per_atom": 20, "band_gap_eV": 4.08, "magnetic_order": "none"}, "notes_on_the_results": {"notes": ["With 2% less and more volume (steps of 0.02 in ln V), and the shape and atoms relaxed, the pressure changes by +2.30 and −2.11 GPa, which is a bulk modulus of 110 GPa. Each 1% of volume changes a by 0.33%, b by 0.34% and c by 0.33%, and the angles too.", "The r²SCAN gap changes by −10 meV when squeezed and by +7 meV when stretched, so dE/d ln V is 0.43 eV and dE/dP is −3.9 meV per GPa.", "The least direct gap changes by −17 meV when squeezed and by +15 meV when stretched, so its dE/d ln V is 0.80 eV and its dE/dP is −7.2 meV per GPa.", "A slope of under 1 eV in the volume is within the method's error, so even its sign is unsure."]}, "run_times": {"this_property": ["r²SCAN relaxation in a fixed cell, 7 runs (10 atoms, 288 k-points): from 6 s (3 steps) to 14 s (4 steps) on 16 vCPUs (AMD EPYC), summing to 67 s.", "r²SCAN single point with band energies, 3 runs (10 atoms, 81 k-points): from 13 s (bands at 64 k-points) to 31 s (bands at 63 k-points) on 4 vCPUs, summing to 57 s.", "Together these used 22 vCPU-minutes."]}}